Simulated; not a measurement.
{"formula": "CuP2Se", "space_group": "Pbca", "property": "point defect", "of": {"defect": "I on Se's site"}, "method": {"name": "r²SCAN+rVV10 supercell at one k-point, searched from several starting structures in PBEsol, corrected for its size, and set against HSE06's band edges", "program": "VASP 6.6.1, with our DFT code for the band edges and the permittivity, and pydefect 0.10.1 for the correction"}, "notes": ["Charges from +1 to −1 were calculated, in a supercell of 128 atoms whose images lie 12.9 Å apart. There, at one mean-value k-point, away from Γ, VASP relaxed eleven defect structures with PBEsol, and then, with r²SCAN+rVV10, the best at each charge that the defect held. A relaxation stops, often at its first step in the second functional, once it is predicted to gain under 4 meV more in the first or 8 meV in the second, and that gain is counted. One that runs out of steps may have up to 50 meV left. The size correction (after Kumagai and Oba) uses a static permittivity of 10.3 to 14.8 by axis.", "I₂ is taken as no richer than at 1000 K and 1 bar, and all else is at 0 K.", "Only the nearest neighbours are listed, so longer bonds may be left out.", "The remaining notes are on the crystal's structure and ground state.", "r²SCAN+rVV10 puts Cu's and Ag's filled d levels too high, so such a compound's gap is typically 0.6 to 1.1 eV too narrow, and can close."], "caution": "Some of these results are doubtful; see the notes after them.", "values": {"host_band_gap_eV": 1.46, "stable_charges": null, "transition_levels": [{"charges": "+1/0", "above_valence_band_eV": 0.61, "below_conduction_band_eV": 0.85}, {"charges": "0/-1", "above_valence_band_eV": null, "below_conduction_band_eV": null}], "formation_energy_with_fermi_level_at_valence_band_top_eV": {"+1": 1.07, "0": 1.68, "-1": null}, "formation_energy_with_fermi_level_in_mid_gap_eV": 1.68, "growth_for_these_energies": {"favours_the_defect": "most", "chemical_potentials_from_elements_at_0_K_eV": {"I": -1.06, "Se": -0.18}, "in_equilibrium_with": ["I₂ gas at 1000 K and 1 bar", "solid CuP₂ from the Materials Project"]}, "unpaired_electrons": {"+1": 0, "0": 1, "-1": 0}, "capture_of_a_carrier": {"charge_before": 1, "captures": "electron", "zero_phonon_line_eV": 0.85, "relaxation_energy_eV": 0.21, "mean_phonon_energy_meV": 28, "huang_rhys_factor": null, "classical_barrier_to_nonradiative_capture_eV": null, "emission_peak_if_radiative_eV": 0.64, "emission_width_at_300_K_eV": 0.26}}, "structure": {"cell": {"a": 5.596, "b": 6.492, "c": 16.638}, "sites": [["Cu", "8c", 0.1613, 0.0742, 0.1205], ["P", "8c", 0.1975, 0.7161, 0.4072], ["P", "8c", 0.1959, 0.52, 0.996], ["Se", "8c", 0.0095, 0.7447, 0.6807]], "relaxed_in": "r²SCAN+rVV10", "starting_structure": "a calculated one from the Materials Cloud three-dimensional crystals database, as copied in the data set Massive Atomic Diversity"}, "ground_state": {"method": "r²SCAN+rVV10", "program": "our DFT code", "energy_above_hull_meV_per_atom": 0, "magnetic_order": "none"}, "notes_on_the_results": {"notes": ["Aligned by the mean electrostatic potential, HSE06's valence-band top lies 0.44 eV below r²SCAN+rVV10's, and its conduction-band bottom 0.15 eV above r²SCAN+rVV10's, whose gap is 0.87 eV with the supercell's settings. Unless it is said below, a deep level stays put while those edges move, so its depth changes by that edge's shift.", "At a charge of −1 the electron has a wide orbital made of the band's own states, so that electron's energy is counted from the conduction-band bottom, and moves with it from r²SCAN to HSE06.", "At a charge of +1, it has 2 Cu at 2.57 to 2.70 Å and 1 P at 2.70 Å, where Se had 1 P at 2.29 Å and 2 Cu at 2.40 to 2.45 Å, and lies 0.3 Å off the site. At a charge of 0, with one unpaired electron and 56% of the atoms' spin on one P and one I, it has 2 Cu at 2.54 to 2.64 Å and 1 P at 2.97 Å, where Se had 1 P at 2.29 Å and 2 Cu at 2.40 to 2.45 Å, and lies 0.4 Å off the site. At a charge of −1, it has 2 Cu at 2.55 to 2.61 Å, where Se had 1 P at 2.29 Å and 2 Cu at 2.40 to 2.45 Å (of which 1 P is now 3.16 Å away), and lies 0.6 Å off the site.", "At a charge of +1 the defect can capture an electron from the conduction-band bottom, which frees 0.85 eV. The atoms then move, by 7.8 amu^½ Å in mass-weighted distance, and give 0.21 eV to phonons, so the emission peaks at 0.64 eV. By the forces that set off that motion, the phonons' mean energy is 28 meV. That makes the band 0.18 eV wide at half its height in the cold, and 0.26 eV at 300 K. The classical barrier to capture and the Huang–Rhys factor are too sensitive to the small forces that were left on the initial structure to be given. Any error in HSE06's gap passes into these energies. Stiff modes rule the phonons' mean energy, and far softer ones the atoms' motion, so a Huang–Rhys factor made from that energy couldn't be trusted. In our tests in GaN, this method's emission peaks were 0.15 to 0.9 eV too low.", "At a charge of −1 at least one starting structure didn't settle, or rearranged the whole cell, and is left out.", "This method gives each carrier all of its band edge's move from r²SCAN to HSE06, or none of it, though a carrier may really take a part. Carriers in a wide orbital are given all of it, which raises the calculated state by 0.3 eV at a charge of −1, and may be too much. So the energy at a charge of −1 turns on that, and isn't settled. That leaves the list of stable charges and the level (0/−1) unsettled.", "These numbers aren't settled, and are only for information. The charges that came out stable are +1, 0 and −1. With the Fermi level at the valence-band top, the formation energy came out at 2.97 eV at a charge of −1. Counted from the valence-band top, the runs put the level (0/−1) at 1.29 eV."], "on_the_method": {"known_error": "Twenty donors' levels were 0.15 eV from measured ones on average, but the seven deeper than 0.1 eV were 0.4 off and the worst 1.4; formation energies were 0.5 eV off for Schottky and Frenkel pairs, nearly all in halides, and a like calculation of neutral oxygen vacancies was 0.8 eV off."}}, "run_times": {"this_property": ["Our DFT code, r²SCAN single point (32 atoms, 18 k-points): 38 s on 4 vCPUs (Intel Xeon).", "Our DFT code, r²SCAN single point (32 atoms, 72 k-points): 14 s on 16 vCPUs (AMD EPYC).", "Our DFT code, r²SCAN single point with band energies, 3 runs (32 atoms, 40 k-points): from 19 s (bands at 23 k-points) to 37 s (bands at 79 k-points) on 16 vCPUs (AMD EPYC), summing to 80 s.", "Our DFT code, HSE06 single point with band energies (32 atoms, 30 k-points, bands at 4 k-points): 69 min on 32 vCPUs (AMD EPYC).", "Our DFT code, r²SCAN single point with band energies (32 atoms, 36 k-points, bands at 4 k-points): 17 s on 16 vCPUs (AMD EPYC).", "Our DFT code, r²SCAN DFPT Γ-point phonons, permittivity and Born charges with their ground state (32 atoms, 40 k-points, further k-points of its own for the field's response): 4.0 min on 16 vCPUs (AMD EPYC).", "pydefect, finite-size charge corrections, 11 runs: 2 to 3 s each on 4 vCPUs, summing to 30 s.", "Its runs, timed or not, include those on the perfect crystal, and any on an element, but not those behind its hull of competing phases."]}}